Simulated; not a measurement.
{"property": "binding energies and charge levels of a defect pair", "host": "crystalline InGaZnO₄, with Ga and Zn ordered in rows", "formula": "InGaZnO4", "space_group": "P2/m", "defect": "Li on a site of Zn next to Li on a site of Zn", "symbol": "Li_Zn–Li_Zn", "method": "The defects' values and the gaps are calculated by DFT, and not measured. The main ones are the hybrid HSE06's, with PBE0's and r²SCAN's beside them where those were obtained. The program is the DFT code, a plane-wave PAW code, at 420 eV, with one mean-value k-point in each supercell. In every functional the cell is held at r²SCAN's lattice, and the host's sites and the distances between them are r²SCAN's. At each charge r²SCAN relaxed many starts in the small cell (sites, bonds made or broken, spins and random moves), and the best of those in the main cell. HSE06 then relaxed the best few at the charges that might be stable, with further starts where a carrier might settle on one atom. PBE0, whose gap is wider, relaxed HSE06's lowest states again. Charged cells have Kumagai and Oba's correction (Phys. Rev. B 89, 195205), by our own code, with the static permittivity. Band edges are the perfect crystal's in the same functional, a hybrid's from a coarse mesh plus r²SCAN's change to a fine one, and they aren't shifted to the measured gap. As a check of the size, r²SCAN's lowest structures were relaxed again in the large cell. There is no spin–orbit coupling, dispersion term or vibrational energy. Each run's spin is collinear and fixed. Open shells with no net spin were tried only on dangling bonds in a covalent crystal, or where some moments had turned over by themselves. Holes on separate anions were mostly tried only with parallel spins, so their net spin is undecided.", "known_error": "Against 60 measured levels of pairs, most of them in Si and none a deep one in an oxide, this method's HSE06 missed by 0.09 eV on average and by at most 0.42, so close levels or spins may be in the wrong order, and 14 of the 60 came out metastable or at or beyond a band's edge. Against 18 measured binding energies HSE06 missed by 0.21 eV on average and by at most 0.74, nearly always binding too strongly. Other functionals' values weren't checked against measurements. Levels in wide-gap oxides and nitrides are probably less sure, since they move with the share of exact exchange. The large cell moved about 95% of r²SCAN's levels and bindings by 0.09 eV or less, though it tends to move a layered host's further. Searching 61 defects again, with three times the random moves, found a lower state in HSE06 for 5 of them, by 0.2 to 0.5 eV, and at 7 of 183 stable charges.", "definitions": "The two parts are nearest neighbours of their kinds of site, and an interstitial lies beside its partner or on an atom beside it. A binding energy is the separate parts' energy less the pair's, so it's positive where they attract. At a fixed charge the parts share it in the cheapest way that their counted states allow, which may leave a hole (h⁺) or an electron (e⁻) to the crystal. At a given Fermi level each has its own stable charge, and electrons come and go at that level. A neutral defect is the lowest of its neutral state and its charged ones with their carriers given to the crystal, at the band's edge or self-trapped. Each charge has the lowest sites, shape and spin that were found for it, so a level may join states on unlike sites. Levels are thermodynamic. Stable charges, structures and unlabelled values are HSE06's. A level at or just beyond an edge is of a localised state, and may lie inside the real gap, above all where HSE06's is too narrow. Another functional's values are for the same charges, from its own valence band, and may lie outside its own gap. They're left out where no such state was obtained in it, or its lowest isn't counted. A state isn't counted if a carrier has over 30% of its weight spread on the far half of the atoms, so shallow, hydrogen-like levels are missing, and such a donor or acceptor shows as charged across the gap. Nor is one in which the host breaks down at an extreme charge, by joining its anions with more holes than the parts bring or by further atoms leaving their sites, though most that have a milder charge's shape do count, as do most pairs with v_O at +2. Such states weren't searched in full. A state's energy is its cell's less the perfect cell's, with its electrons exchanged at the valence band's top and no reservoir for its atoms. Its nearest atoms are in Å from its middle. An atom's moment is the spin in its share of the cell, which can be a neighbour's dangling bond's. A small v is a vacancy.", "notes_with_values_in_HSE06_unless_they_name_another_method": ["Some of these results are doubtful; see the notes after them."], "band_gap_eV": {"HSE06": 2.98, "PBE0": 3.68, "r2SCAN": 1.78}, "binding_energies": {"at_fixed_charge": [{"reaction": "Li_Zn(0) + Li_Zn(+1) → Li_Zn–Li_Zn(+1)", "binding_eV": {"HSE06": 0.52}}, {"reaction": "Li_Zn(0) + Li_Zn(0) → Li_Zn–Li_Zn(0)", "binding_eV": {"HSE06": 0.32, "PBE0": 0.31}}, {"reaction": "Li_Zn(-1) + Li_Zn(0) → Li_Zn–Li_Zn(-1)", "binding_eV": {"HSE06": 0.23, "PBE0": 0.24, "r2SCAN": -0.12}}, {"reaction": "Li_Zn(-1) + Li_Zn(-1) → Li_Zn–Li_Zn(-2)", "binding_eV": {"HSE06": -0.4, "PBE0": -0.4, "r2SCAN": -0.39, "r2SCAN_in_the_large_cell": -0.4}}], "by_fermi_level_in_HSE06": [{"fermi_level": "the valence band's top", "reaction": "Li_Zn(+1) + Li_Zn(+1) + e⁻ → Li_Zn–Li_Zn(+1)", "binding_eV": {"HSE06": 0.33}}, {"fermi_level": "mid-gap", "reaction": "Li_Zn(-1) + Li_Zn(-1) → Li_Zn–Li_Zn(-2)", "binding_eV": {"HSE06": -0.4}}, {"fermi_level": "the conduction band's bottom", "reaction": "Li_Zn(-1) + Li_Zn(-1) → Li_Zn–Li_Zn(-2)", "binding_eV": {"HSE06": -0.4}}], "between_neutral_defects_in_HSE06": {"binding_eV": {"HSE06": 0.32}, "with_their_carriers_in_the_crystal": []}, "further_apart_in_r2SCAN": {"charge": -2, "about": "Some pairings beyond nearest neighbours, on the nearest pair's kinds of site, each relaxed once at its spin, with no search. A negative energy means that it's bound more strongly.", "pairings": [{"sites_apart_Å": 4.61, "energy_above_the_nearest_pair_eV": {"r2SCAN": -0.1}}, {"sites_apart_Å": 4.68, "energy_above_the_nearest_pair_eV": {"r2SCAN": -0.08}}]}}, "stable_charges_in_HSE06": [1, 0, -1, -2], "charge_transition_levels": [{"transition": "(+1/0)", "above_valence_band_eV": {"HSE06": 0.39}, "below_conduction_band_in_HSE06_eV": 2.59}, {"transition": "(0/-1)", "above_valence_band_eV": {"HSE06": 0.68, "PBE0": 1.06}, "below_conduction_band_in_HSE06_eV": 2.3}, {"transition": "(-1/-2)", "above_valence_band_eV": {"HSE06": 1.23, "PBE0": 1.62, "r2SCAN": 0.37, "r2SCAN_in_the_large_cell": 0.36}, "below_conduction_band_in_HSE06_eV": 1.76}], "parts_alone": {"Li_Zn": {"stable_charges_in_HSE06": [1, 0, -1], "charge_transition_levels": [{"transition": "(+1/0)", "above_valence_band_eV": {"HSE06": 0.19, "PBE0": 0.57}, "below_conduction_band_in_HSE06_eV": 2.79}, {"transition": "(0/-1)", "above_valence_band_eV": {"HSE06": 0.6, "PBE0": 0.98, "r2SCAN": 0.1}, "below_conduction_band_in_HSE06_eV": 2.39}]}}, "states": [{"method": "HSE06", "charge": 2, "stable_for_fermi_levels_eV": null, "net_spin_μB": 4, "structure": "One Li lies on a 5-fold site of Zn, with 5 O at 1.93 to 2.25 Å. One Li lies on a 5-fold site of Zn, with 5 O at 1.90 to 2.33 Å. Those two atoms are 3.32 Å apart. Its largest moments, in μB, are 0.86 on O, 0.83 on O, 0.78 on O, 0.77 on O and 0.11 on O.", "energy_eV": {"HSE06": 6230.876}, "of_which_Kumagai_Oba_correction_eV": 0.228}, {"method": "HSE06", "charge": 1, "stable_for_fermi_levels_eV": [0.0, 0.39], "net_spin_μB": 1, "structure": "One O lies between the sites, with 1 O at 1.46 Å, 1 Li at 1.89 Å and 1 In at 2.15 Å. One Li lies 0.43 Å from a 5-fold site of Zn, with 5 O at 1.86 to 2.01 Å. One Li lies on a 5-fold site of Zn, with 4 O at 1.90 to 2.03 Å. A 4-fold site of O is empty, 1.17 Å from the O, 2.39 Å from the Li and 5.03 Å from the Li. Its largest moments, in μB, are 0.83 on O.", "energy_eV": {"HSE06": 6230.383}, "of_which_Kumagai_Oba_correction_eV": -0.041, "nearest_atoms": ["O -0.21 -0.09 -1.17", "Li 0.71 0.35 0.42", "Li -1.03 -0.58 2.72", "O -1.02 -0.57 -0.05", "O 2.32 -0.58 0.44", "O -1.02 -0.58 4.62", "O 0.67 0.45 2.34", "O 0.69 2.29 0.14", "O -1.14 -2.46 2.10", "O -2.70 0.27 2.08", "In -1.22 -0.69 -2.98", "In 2.31 -0.71 -3.01", "In 0.53 2.39 -3.10", "O 2.11 1.23 -3.82", "O 0.54 -1.51 -3.98", "O -1.06 1.24 -3.99", "O -2.86 0.33 -1.87", "Ga 2.26 -0.56 2.53", "O -1.16 -2.63 -1.86", "Ga -2.80 0.37 0.07", "Ga -1.09 -2.59 0.08", "Ga 0.61 2.23 2.78"], "next_state_found": {"method": "HSE06", "higher_by_eV": {"HSE06": 0.39}, "net_spin_μB": 1, "structure": "One Li lies on a 5-fold site of Zn, with 4 O at 1.88 to 2.01 Å. One Li lies on a 5-fold site of Zn, with 4 O at 1.87 to 2.16 Å. Those two atoms are 3.31 Å apart. Of the host's other atoms, these have drawn together: O–O from 2.61 to 1.49 Å. Its largest moments, in μB, are 0.84 on O."}}, {"method": "HSE06", "charge": 0, "stable_for_fermi_levels_eV": [0.39, 0.68], "net_spin_μB": 0, "structure": "One O lies between the sites, with 1 O at 1.47 Å, 1 Li at 1.91 Å and 1 In at 2.14 Å. One Li lies 0.43 Å from a 5-fold site of Zn, with 5 O at 1.89 to 2.05 Å. One Li lies on a 5-fold site of Zn, with 4 O at 1.89 to 2.00 Å. A 4-fold site of O is empty, 1.18 Å from the O, 2.39 Å from the Li and 5.02 Å from the Li.", "energy_eV": {"HSE06": 6230.773}, "of_which_Kumagai_Oba_correction_eV": 0, "nearest_atoms": ["O -0.22 -0.13 -1.17", "Li 0.70 0.40 0.41", "Li -1.02 -0.59 2.72", "O -1.03 -0.59 -0.04", "O -1.05 -0.61 4.61", "O 2.31 -0.59 0.43", "O 0.66 2.30 0.42", "O 0.66 0.38 2.39", "O -2.71 0.26 2.08", "O -1.15 -2.49 2.10", "In -1.22 -0.70 -2.96", "In 2.30 -0.72 -3.01", "In 0.53 2.38 -3.02", "O 2.09 1.22 -3.80", "O 0.53 -1.52 -3.96", "O -1.06 1.23 -3.98", "O -1.17 -2.64 -1.85", "O -2.87 0.32 -1.87", "Ga 0.63 2.23 2.51", "Ga 2.25 -0.58 2.52", "Ga -2.80 0.36 0.07", "Ga -1.10 -2.61 0.09"], "next_state_found": {"method": "HSE06", "higher_by_eV": {"HSE06": 0.19}, "net_spin_μB": 2, "structure": "One Li lies on a 5-fold site of Zn, with 5 O at 1.92 to 2.30 Å. One Li lies on a 5-fold site of Zn, with 5 O at 1.95 to 2.37 Å. Those two atoms are 3.40 Å apart. Its largest moments, in μB, are 0.87 on O and 0.80 on O."}}, {"method": "HSE06", "charge": -1, "stable_for_fermi_levels_eV": [0.68, 1.23], "net_spin_μB": 1, "structure": "One Li lies on a 5-fold site of Zn, with 5 O at 1.95 to 2.38 Å. One Li lies on a 5-fold site of Zn, with 5 O at 1.95 to 2.38 Å. Those two atoms are 3.38 Å apart. Its largest moments, in μB, are 0.87 on O.", "energy_eV": {"HSE06": 6231.457}, "of_which_Kumagai_Oba_correction_eV": 0.291, "nearest_atoms": ["Li 0.85 -1.46 0.00", "Li -0.85 1.46 0.00", "O -0.82 1.43 -1.95", "O 0.83 -1.43 -1.95", "O 2.57 -2.31 0.45", "O -0.72 3.39 0.45", "O -2.53 0.44 0.32", "O -0.88 -2.41 0.31", "O 0.93 0.54 0.14", "O 0.93 -1.29 2.37", "O -0.65 1.45 2.37"], "next_state_found": {"method": "HSE06", "higher_by_eV": {"HSE06": 0.45}, "net_spin_μB": 1, "structure": "One Li lies on a 5-fold site of Zn, with 5 O at 1.91 to 2.36 Å. One Li lies on a 5-fold site of Zn, with 5 O at 1.95 to 2.46 Å. Those two atoms are 3.24 Å apart. Its largest moments, in μB, are 0.80 on O."}}, {"method": "HSE06", "charge": -2, "stable_for_fermi_levels_eV": [1.23, 2.98], "net_spin_μB": 0, "structure": "One Li lies on a 5-fold site of Zn, with 5 O at 1.96 to 2.46 Å. One Li lies on a 5-fold site of Zn, with 5 O at 1.95 to 2.46 Å. Those two atoms are 3.22 Å apart.", "energy_eV": {"HSE06": 6232.684}, "of_which_Kumagai_Oba_correction_eV": 0.851, "nearest_atoms": ["Li 0.80 -1.39 0.00", "Li -0.80 1.39 0.00", "O 0.88 0.51 0.45", "O -0.88 1.41 -1.95", "O 0.78 -1.47 -1.96", "O 2.53 -2.34 0.44", "O -0.77 3.36 0.45", "O -2.58 0.41 0.31", "O -0.94 -2.44 0.31", "O 0.89 -1.40 2.46", "O -0.77 1.47 2.46"]}], "search": {"charges_tried": [-4, -3, -2, -1, 0, 1, 2], "r2SCAN_relaxations_in_the_small_cell": 273, "r2SCAN_relaxations_in_the_main_cell": 32, "HSE06_relaxations": 40}, "host_crystal": {"lattice": "relaxed in r²SCAN", "primitive_cell_Å": ["6.6339 0.0247 0.0277", "-1.6478 2.8541 0.0000", "1.6985 0.9806 8.6079"], "atoms_Å": ["Ga 1.6543 2.8578 0.0470", "In 1.6927 2.8800 5.5759", "Ga 0.0327 1.9216 2.4968", "O 1.6350 2.8467 2.2002", "O 0.0520 1.9327 0.3436", "O 6.6606 1.9428 4.4664", "O 5.0066 0.9878 6.7130", "Zn 1.6929 0.9774 8.5639", "In 5.0097 2.8923 5.5897", "Zn 3.3403 1.9285 2.5878", "O 5.0529 2.9173 2.3209", "O 3.2680 1.8868 0.2505", "O 3.3670 1.9440 4.5695", "O 1.6662 0.9620 6.5822"], "static_permittivity_in_r2SCAN_xx_yy_zz": [9.2, 9.1, 17.2], "supercells": {"small": {"atoms": 84, "nearest_image_Å": 9.9}, "main": {"atoms": 168, "nearest_image_Å": 13.2, "matrix": [[-2, -3, 1], [0, 3, -1], [-1, -3, -1]], "k_point": [0.147, 0.187, -0.292]}, "large": {"atoms": 336, "nearest_image_Å": 17.3}}}, "notes_on_the_results": {"notes_with_values_in_HSE06_unless_they_name_another_method": ["Li_Zn–Li_Zn(+1) has more of the host's atoms off their sites than at -2, so its further carriers may be held by the rearranged host as much as by the defect.", "Li_Zn–Li_Zn(+1) wasn't searched in full, and its shape wasn't carried to further charges.", "Li_Zn–Li_Zn(0) has more of the host's atoms off their sites than at -2, so its further carriers may be held by the rearranged host as much as by the defect."]}, "run_times": ["search of many r²SCAN relaxations, four at a time, in the small cell, 8 runs (84 atoms): 520 to 2,224 s each on 16 vCPUs (AMD EPYC).", "r²SCAN relaxation, in the main cell, 35 runs: 84 to 519 s each on 8 vCPUs (AMD EPYC).", "HSE06 band edges, in the primitive cell (14 atoms): 20 s on 32 vCPUs (AMD EPYC).", "r²SCAN band edges, in the primitive cell, 2 runs (14 atoms): 8 to 75 s each on 32 vCPUs (AMD EPYC).", "HSE06 relaxation, in the main cell, 41 runs: 7 to 61 s each on one H100.", "r²SCAN relaxation, in the large cell: 64 s on 32 vCPUs (AMD EPYC).", "r²SCAN relaxation, in the large cell, 4 runs: 6 to 15 s each on one H100.", "PBE0 relaxation, in the main cell, 6 runs: 6 to 15 s each on one H100.", "PBE0 band edges, in the primitive cell (14 atoms): 19 s on 32 vCPUs (AMD EPYC)."]}